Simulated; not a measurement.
{"formula": "CaFe2O(BO3)2", "space_group": "R32", "property": "refractive index and optical absorption", "method": {"name": "r²SCAN+U by independent particles, moved to HSE06's gap, without excitons, local fields, phonons or spin–orbit coupling", "program": "dft", "known_error": "We have no test on magnets, and in our tests on 54 other crystals with direct gaps over 1.2 eV, it missed the refractive index measured below the gap by 3% on average."}, "notes": ["In a magnet one shift for all transitions is crude, and those within an ion's own shell, which colour many such crystals, are missing. Its magnetic order, with its orbitals, has less symmetry than the given structure, and so adds to any difference between polarisations. Domains, or warmth, would average that part out.", "The onsets share the error of HSE06's gap. In our tests on 44 magnetic insulators of 3d metals, HSE06 missed the measured gap, mostly an edge of absorption, by 0.7 eV on average, and was usually too wide.", "The remaining notes are on the crystal's structure and ground state.", "In our tests on oxides, the gap in r²SCAN with a U missed measured ones by 0.5 eV on average, and was about as often too wide as too narrow.", "r²SCAN+U can choose the wrong magnetic order, or give one to a crystal that really has none."], "caution": "Some of these results are doubtful; see the notes after them.", "values": {"refractive_index_at_long_wavelengths": 1.69, "electronic_permittivity": 2.87, "refractive_index_at_589_nm": 1.73, "refractive_index_at_589_nm_by_polarisation": {"across c": 1.69, "along c": 1.8}, "birefringence_at_long_wavelengths": 0.092, "birefringence_at_589_nm": 0.113, "abbe_number": 26, "onset_of_direct_absorption_at_1_per_μm_eV": 4.52, "onset_above_band_gap_eV": 0.03, "onset_of_direct_absorption_at_10_per_μm_eV": 4.85, "direct_absorption_at_589_nm_per_μm": 0, "efficiency_of_an_ideal_solar_cell_0.5_μm_thick_by_direct_absorption_percent": 0.0}, "structure": {"cell": {"a": 4.927, "c": 24.367}, "sites": [["Ca", "3a", 0, 0, 0], ["Fe", "6c", 0, 0, 0.4271], ["B", "6c", 0, 0, 0.2702], ["O", "3b", 0, 0, 0.5], ["O", "18f", 0.0145, 0.7289, 0.2716]], "relaxed_in": "r²SCAN+U (U = 2.5 eV on Fe)", "starting_structure": "a calculated one from the Alexandria database"}, "ground_state": {"method": "r²SCAN+U", "program": "dft", "energy_above_hull_meV_per_atom": 73, "magnetic_order": "antiferromagnetic"}, "notes_on_the_results": {"notes": ["Every transition is moved up by 1.15 eV, which makes the least direct gap 4.50 eV, as in HSE06. That is also its band gap, to within 0.02 eV.", "The transition across r²SCAN+U's least direct gap is weak: its Kane energy 2|p|²/m is 0.05 eV, as a mean over polarisations (0.02 across c and 0.11 along c). That is summed over the 2 transitions within about 0.03 eV of the lowest. No transition at that point up to 3.0 eV higher has a mean Kane energy of 1 eV.", "The polarisations' onsets lie close together: their spread, from where one reaches 1 per μm to where all do, is 0.06 eV.", "Up to 11 eV, the mean ε₂, smoothed, has peaks of 2.9 at 5.4 eV, 3.5 at 5.9 eV and 2.7 at 10.2 eV.", "The order of its spins splits polarisations that the given structure makes alike, so the spread of the onsets is unsure, and the birefringence may owe something to that order."]}, "run_times": {"this_property": ["HSE06 single point with band energies (24 atoms, 16 k-points, bands at 5 k-points, spin-polarised): 1.9 min on 16 vCPUs (AMD EPYC).", "r²SCAN+U single point with independent-particle optics, 2 runs (24 atoms, 128 k-points, spin-polarised): 1.8 min (1 k-point for the optics, 68 empty bands) and 17 min (103 empty bands) on 16 vCPUs (AMD EPYC).", "Together these used 5.6 vCPU-hours."]}}